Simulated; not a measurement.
{"formula": "Sr2NbO3N", "space_group": "Cmcm", "property": "relaxed structure and formation energy", "method": {"name": "r²SCAN", "program": "dft", "known_error": "On oxides and halides in our tests, it missed measured formation enthalpies by 0.07 eV per atom and volumes by 1% on average. Its competing phases and elements may have used any of our builds. Put on one zero, their energies agreed within 0.13 meV per atom in nine of ten, but about one magnetic run in fifty ended in another state."}, "notes": ["The hull is built from a list of measured and predicted phases of these elements, in the same method. Most of those were relaxed by a learned potential and then loosely by DFT, which in a few left the potential's cell as it was.", "In our tests the cohesive energies of 22 transition metals missed by 0.4 eV per atom on average, and a compound carries its elements' errors in proportion.", "A label such as O1 counts that element's sites, in the structure's order.", "The formation energy is relative to fcc Sr (ferromagnetic in r²SCAN, unlike the real metal; the moments lower that metal by about 8 meV per Sr atom), bcc Nb, O₂ molecules and N₂ molecules.", "Our list of phases has no other structure of this formula, so none was compared."], "caution": "Some of these results are doubtful; see the notes after them.", "structure": {"cell": {"a": 12.493, "b": 5.794, "c": 5.724}, "sites": [["Sr", "8g", 0.144, 0.2265, 0.25], ["Nb", "4c", 0, 0.7305, 0.25], ["O", "4a", 0, 0, 0], ["O", "8g", 0.1609, 0.7747, 0.25], ["N", "4b", 0, 0.5, 0]], "relaxed_in": "r²SCAN", "before_relaxation": {"source": "a calculated one from the Open Quantum Materials Database", "space_group": "Cmcm", "cell": {"a": 12.461, "b": 5.81, "c": 5.74}, "sites": [["Sr", "8g", 0.1441, 0.2277, 0.25], ["Nb", "4c", 0, 0.7317, 0.25], ["O", "4a", 0, 0, 0], ["O", "8g", 0.1631, 0.7765, 0.25], ["N", "4b", 0, 0.5, 0]]}}, "values": {"formation_energy_eV_per_atom": -2.696, "energy_above_hull_meV_per_atom": 0, "cohesive_energy_eV_per_atom": 6.03, "band_gap_eV": 0.97, "gap_is_direct": true, "least_direct_gap_eV": 0.97, "density_g_per_cm3": 5.29, "volume_Å3_per_atom": 14.8, "magnetic_order": "none", "dimensions_of_bonding": 3, "is_polar": false, "nearest_neighbours_Å": {"Nb–N": 1.96, "Nb–O": 2.03, "Sr–O": 2.45}, "neighbours": {"Sr": "7 O at 2.45 to 3.18 Å and 2 N at 2.79 Å", "Nb": "2 N at 1.96 Å and 4 O (2 at 2.03 and 2 at 2.12 Å) [NbN₂O₄ octahedron, angles 85 to 95°]", "O1": "2 Nb at 2.12 Å (180° apart) and 4 Sr at 2.65 Å", "O2": "1 Nb at 2.03 Å and 5 Sr at 2.45 to 3.18 Å", "N": "2 Nb at 1.96 Å (180° apart) and 4 Sr at 2.79 Å"}, "shortest_distances_of_other_pairs_Å": {"Sr–Nb": 3.39, "Sr–Sr": 3.6, "Nb–Nb": 3.91}, "lowest_mixture_of_other_formulas": [{"formula": "SrNbO2N", "space_group": "Ima2", "share_of_atoms": 0.714, "formation_energy_eV_per_atom": -2.554, "structure_is_from": "OQMD"}, {"formula": "SrO", "space_group": "Fm-3m", "share_of_atoms": 0.286, "formation_energy_eV_per_atom": -2.976, "structure_is_from": "the Materials Project"}], "energy_above_that_mixture_meV_per_atom": -22}, "notes_on_the_results": {"notes": ["A learned potential took the relaxation's first steps, and DFT finished it. Its relaxation looked for no distortion of lower symmetry, except any that an order of spins or orbitals brings. A separate calculation of its harmonic phonons, in the same method, gave an imaginary mode. That may mean that the crystal would distort at 0 K. These values are for the structure as given.", "Through its 7 O and 2 N, Sr shares faces with 5 Sr and 4 Nb, edges with 4 Sr, and corners with 8 Sr and 1 Nb. Through its 4 O and 2 N, Nb shares faces with 8 Sr, and corners with 2 Sr and 4 Nb (Nb–N/O–Nb 180°).", "The relaxed crystal is itself among the listed phases, one from OQMD.", "No moments survive from a start with parallel spins.", "The band gap is direct, at the zone-boundary point k = (1, 0, 0). The valence bands are as high at Γ, to within 0.01 eV. Here k is in the reciprocal axes of the conventional cell.", "At its size, the gap in r²SCAN is typically 20 to 40% too narrow, by our tests, and can be under half the real one."]}, "run_times": {"relaxation_and_ground_state": ["The learned potential PET-MAD, first guess at the structure, which DFT may not use (14 atoms): 12 s on 4 vCPUs (AMD EPYC).", "r²SCAN single point, 3 runs (14 atoms): from 11 s (48 k-points, spin-polarised) to 19 s (256 k-points) on 4 vCPUs (AMD EPYC), summing to 42 s.", "r²SCAN relaxation (14 atoms, 96 k-points, 6 steps): 8 s on 16 vCPUs (AMD EPYC).", "r²SCAN single point with band energies (14 atoms, 120 k-points, bands at 127 k-points): 12 s on 16 vCPUs (AMD EPYC).", "r²SCAN single point with band energies (14 atoms, 120 k-points, bands at 9 k-points): 11 s on 4 vCPUs (AMD EPYC).", "Together these used 9.7 vCPU-minutes."]}}